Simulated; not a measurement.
{"formula": "PbCPH6Cl3", "space_group": "Pm", "property": "lattice thermal conductivity", "of": {"temperature_K": 300}, "method": {"name": "the phonons' Boltzmann equation by relaxation times, with three-phonon and isotope scattering, and wave-like tunnelling between branches, on forces from r²SCAN+rVV10", "program": "The DFT code and phono3py 4.13, with our own scripts for the force constants", "known_error": "In our tests near 300 K, some in PBEsol, crystals that were too anharmonic for this method or had imaginary modes came out at 0.3 to 4 times the measured value."}, "notes": ["The crystal is taken as perfectly ordered, and any mixing of its elements on one kind of site, as in a solid solution, would usually lower the conductivity, and greatly if their masses differ widely.", "Hydrogen's zero-point motion is large, and its effect on the force constants is left out. An element's sites are numbered in the order in which the structure lists them.", "Wavevectors q are in the reciprocal axes of the conventional cell.", "The vibrations are calculated without spin–orbit coupling, which can shift them with such heavy atoms.", "The remaining notes are on the crystal's structure and ground state.", "Without spin–orbit coupling, the gap in r²SCAN+rVV10 of a halide of Tl or Pb is typically about 10% too narrow.", "With spin–orbit coupling a gap in r²SCAN+rVV10 is usually too narrow, so it needn't be nearer the real one than the gap without."], "caution": "Some of these results are doubtful; see the notes after them.", "structure": {"cell": {"a": 5.731, "b": 5.821, "c": 5.751, "beta": 97}, "sites": [["Pb", "1a", 0, 0, 0], ["C", "1b", 0.3804, 0.5, 0.6], ["P", "1b", 0.5936, 0.5, 0.3994], ["H", "1b", 0.2066, 0.5, 0.4996], ["H", "1b", 0.8196, 0.5, 0.5205], ["H", "2c", 0.4037, 0.3463, 0.7087], ["H", "2c", 0.5689, 0.3054, 0.2549], ["Cl", "1a", 0.5055, 0, 0.9682], ["Cl", "1a", 0.952, 0, 0.517], ["Cl", "1b", 0.9917, 0.5, 0.0253]], "relaxed_in": "r²SCAN+rVV10", "starting_structure": "a calculated one from the Alexandria database"}, "values": {"conductivity_W_per_m_K": null}, "ground_state": {"method": "r²SCAN+rVV10", "program": "dft", "energy_above_hull_meV_per_atom": 10, "magnetic_order": "none"}, "notes_on_the_results": {"notes": ["The conductivity isn't settled, since the fitted force constants give imaginary phonons, among them a long sound wave of 4i cm⁻¹ at q = (0, 1/9, 0) (in the Brillouin zone of Pm), with 56% of its kinetic energy on Pb and 29% on Cl (10% on Cl2), which may be the fit's error or a real instability.", "With the imaginary modes simply left out, phono3py gives 1.8 W/(m K) at 300 K, as a mean over directions, with principal values from 0.82 to 2.6. That is by relaxation times and tunnelling, and without four-phonon scattering. It may be far off, and counts as no value. In our test in DFT, five real crystals with modes of up to 110i cm⁻¹ came out at 0.3 to 1.9 times their measured conductivities.", "Its harmonic spectrum, by frozen waves, leaves it unsettled whether any mode is imaginary. The lowest came out at 16i cm⁻¹ at q = (0, 1/2, 0).", "The remaining notes are on the crystal's structure and ground state.", "The crystal's strongest bonds, judged by their lengths, formed layers before its relaxation, and now form a three-dimensional network."]}, "run_times": {"this_property": ["Drawing of randomly displaced supercells: 2 s on 4 vCPUs (AMD EPYC).", "r²SCAN+rVV10 single point, 36 runs: from 5 s to 8 s (both of those: 36 atoms, 6 k-points) on 4 vCPUs (AMD EPYC), summing to 4.0 min.", "r²SCAN+rVV10 single point, 110 runs: from 3 s (48 atoms, 6 k-points) to 16 s (60 atoms, 9 k-points) on 16 vCPUs, summing to 10 min.", "r²SCAN DFPT permittivity and Born charges with their ground state (12 atoms, 90 k-points, 400-point k-mesh for the density and further k-points of its own for the field's response): 28 s on 16 vCPUs (AMD EPYC).", "phono3py, harmonic phonons, after a fit of force constants to given forces (12 atoms, 729 q-points): 3.1 min on 16 vCPUs (AMD EPYC).", "phono3py, phonon Boltzmann transport by relaxation times with three-phonon scattering, after a fit of force constants to given forces (12 atoms, 729 q-points): 3.6 min on 16 vCPUs (AMD EPYC).", "Together these used 4.9 vCPU-hours."]}}